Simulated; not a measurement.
{"formula": "Li3TiPt4", "space_group": "I4/mmm", "property": "relaxed structure and formation energy", "method": {"name": "r²SCAN", "program": "our DFT code", "known_error": "On alloys and other crystals with few anions or none in our tests, it missed measured formation enthalpies by 0.05 eV per atom and volumes by 1.5% on average. Its competing phases and elements may have used any of our builds. Put on one zero, their energies agreed within 0.13 meV per atom in nine of ten, but about one magnetic run in fifty ended in another state."}, "notes": ["A learned potential took the relaxation's first steps, and DFT finished it. No distortion of lower symmetry was looked for, except any that an order of spins or orbitals brings, so the crystal may be unstable against one.", "The values with spin–orbit coupling rest on a further run, with no atom moved. All the others leave it out. In our tests on six compounds, our DFT code and VASP differed by 0.01 eV per atom on average in the coupling's effect on the formation energy.", "The hull is built from a list of measured and predicted phases of these elements, in the same method. Most of those were relaxed by a learned potential and then loosely by DFT, which in a few left the potential's cell as it was.", "In our tests the cohesive energies of 22 transition metals missed by 0.4 eV per atom on average, and a compound carries its elements' errors in proportion.", "The states at the Fermi level are averaged over about 0.1 eV.", "A label such as Li1 counts that element's sites, in the structure's order."], "values": {"formation_energy_eV_per_atom": -0.78, "energy_above_hull_meV_per_atom": 13, "cohesive_energy_eV_per_atom": 4.8, "band_gap_eV": 0.0, "states_at_fermi_level_per_eV_per_atom": 0.22, "unenhanced_sommerfeld_coefficient_mJ_per_K2_per_mol_of_atoms": 0.53, "density_g_per_cm3": 13.24, "volume_Å3_per_atom": 13.31, "magnetic_order": "none", "formation_energy_with_spin_orbit_eV_per_atom": -0.751, "band_gap_with_spin_orbit_eV": 0.0, "states_at_fermi_level_with_spin_orbit_per_eV_per_atom": 0.26, "dimensions_of_bonding": 3, "is_polar": false, "nearest_neighbours_Å": {"Li–Pt": 2.54, "Ti–Pt": 2.61}, "neighbours": {"Li1": "8 Pt at 2.61 Å, 2 Li at 2.93 Å and 4 Ti at 2.98 Å", "Li2": "8 Pt (4 at 2.54 and 4 at 2.60 Å), 5 Li (1 at 2.93 and 4 at 2.99 Å) and 1 Ti at 3.04 Å", "Ti": "8 Pt at 2.61 Å and 6 Li (4 at 2.98 and 2 at 3.04 Å)", "Pt": "6 Li (2 at 2.54, 2 at 2.60 and 2 at 2.61 Å), 2 Ti at 2.61 Å and 6 Pt (1 at 2.92, 4 at 2.98 and 1 at 3.06 Å)"}, "lowest_mixture_of_other_formulas": [{"formula": "Li2TiPt3", "space_group": "P2/m", "share_of_atoms": 0.75, "formation_energy_eV_per_atom": -0.844, "structure_is_from": "our own calculations"}, {"formula": "LiPt", "space_group": "P-6m2", "share_of_atoms": 0.25, "formation_energy_eV_per_atom": -0.641, "structure_is_from": "the Materials Project"}], "energy_above_that_mixture_meV_per_atom": 13}, "structure": {"cell": {"a": 4.221, "c": 11.954}, "sites": [["Li", "2a", 0, 0, 0], ["Li", "4e", 0, 0, 0.2453], ["Ti", "2b", 0, 0, 0.5], ["Pt", "8g", 0, 0.5, 0.1278]], "relaxed_in": "r²SCAN", "before_relaxation": {"source": "a calculated one from the Alexandria database", "space_group": "I4/mmm", "cell": {"a": 4.226, "c": 12.227}, "sites": [["Li", "2a", 0, 0, 0], ["Li", "4e", 0, 0, 0.2462], ["Ti", "2b", 0, 0, 0.5], ["Pt", "8g", 0, 0.5, 0.1278]]}}, "notes_on_the_results": {"notes": ["The formation energy is relative to bcc Li, ω-Ti (lower in r²SCAN than its usual form) and fcc Pt.", "Another structure of this formula, one from our own calculations in space group Fmmm, is level with the crystal, and its volume is about 2% larger.", "The relaxed crystal is itself among the listed phases, one from Alexandria.", "No lower state came from starting with parallel or opposed spins."]}, "run_times": {"relaxation_and_ground_state": ["The learned potential PET-MAD, first guess at the structure, which DFT may not use (8 atoms): 15 s on 4 vCPUs (AMD EPYC).", "Our DFT code, r²SCAN single point, 9 runs: from 7 s (8 atoms, 288 k-points, spin-polarised, light settings) to 91 s (16 atoms, 144 k-points, spin-polarised, light settings) on 4 vCPUs, summing to 3.3 min.", "Our DFT code, r²SCAN relaxation, 2 runs (8 atoms): 14 s (400 k-points, 5 steps) and 26 s (864 k-points, 4 steps) on 4 vCPUs (Intel Xeon).", "Our DFT code, r²SCAN single point with band energies (8 atoms, 400 k-points, bands at 184 k-points): 13 s on 16 vCPUs (Intel Xeon).", "Our DFT code, r²SCAN single point with density of states (8 atoms, 243 k-points, 1,944-point k-mesh for the density of states): 26 s on 4 vCPUs (Intel Xeon Platinum 8259CL).", "Our DFT code, r²SCAN+SOC single point with density of states (8 atoms, 243 k-points, 1,944-point k-mesh for the density of states): 33 s on 4 vCPUs (Intel Xeon 6975P-C).", "Together these used 24 vCPU-minutes."]}}